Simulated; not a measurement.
{"formula": "KTaI6", "space_group": "F-43m", "property": "Bader charges", "method": {"name": "r²SCAN+rVV10, with Bader's analysis of the density", "program": "our DFT code", "known_error": "In our tests on over 100 crystals, our DFT code's and VASP's mean charges of an element differed by 0.01 e in the median, and by about 0.3 e at most, in perchlorates, where our DFT code's match a calculation with all the electrons."}, "notes": ["A Bader charge is not an oxidation state: in a salt it's usually smaller, and in an alloy it also counts how the atoms share the space.", "Our own script averages the atoms' charges, and gives any maximum of the density on a bond between two like atoms of a non-metal or metalloid to those atoms.", "The values leave out spin–orbit coupling.", "The remaining notes are on the crystal's structure and ground state.", "With spin–orbit coupling a gap in r²SCAN+rVV10 is usually too narrow, so it needn't be nearer the real one than the gap without."], "caution": "The crystal's structure or ground state is in some doubt; see the notes after the results.", "structure": {"cell": {"a": 11.261}, "sites": [["K", "4a", 0, 0, 0], ["Ta", "4c", 0.25, 0.25, 0.25], ["I", "24g", 0.0058, 0.25, 0.25]], "relaxed_in": "r²SCAN+rVV10", "starting_structure": "a calculated one, made by putting other elements into a structure from the Materials Project or the Crystallography Open Database and relaxing it with the learned potential PET-OMat"}, "values": {"mean_charges_e": {"K": 0.89, "Ta": 1.94, "I": -0.47}, "mean_basin_volumes_Å3": {"K": 25.6, "Ta": 14.2, "I": 49.0}}, "ground_state": {"method": "r²SCAN+rVV10", "program": "our DFT code", "energy_above_hull_meV_per_atom": 60, "magnetic_order": "none"}, "notes_on_the_results": {"notes": ["The basins leave out 7% of the cell, where the density is under 0.001 electrons per bohr³.", "The remaining notes are on the crystal's structure and ground state.", "The crystal's relaxation began in space group R3m with 8 atoms in the primitive cell, and ended within 0.03 Å of the higher symmetry of space group F-43m.", "Another structure of this formula, one built by analogy with a form of CsTaI₆, in space group C2/c, lies 44 meV per atom below the crystal.", "At its size, the gap in r²SCAN+rVV10 is typically 20 to 40% too narrow, by our tests, and can be under half the real one."]}, "run_times": {"this_property": ["Our DFT code, r²SCAN+rVV10 single point with Bader charges (8 atoms, 5×5×5 k-mesh): 49 s on 4 vCPUs (Intel Xeon)."]}}